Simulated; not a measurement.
{"formula": "ZnMn2F6", "space_group": "Pnnm", "property": "altermagnetism and spin splitting", "method": {"name": "r²SCAN+U (U = 1.7 eV on Mn)", "program": "dft", "known_error": "Its classing of a given order agreed with a second analysis for all 137 antiferromagnets in our tests, so it is as sure as the calculated order and structure."}, "notes": ["The remaining notes are on the crystal's structure and ground state.", "In our tests on five chlorides and bromides, the gap in r²SCAN with a U was up to 1.5 eV too narrow. We have tested no fluoride, whose gap may be several eV too narrow.", "r²SCAN+U can choose the wrong magnetic order, or give one to a crystal that really has none."], "caution": "Some of these results are doubtful; see the notes after them.", "structure": {"cell": {"a": 4.919, "b": 5.455, "c": 8.947}, "sites": [["Zn", "2a", 0, 0, 0], ["Mn", "4f", 0, 0.5, 0.1884], ["F", "4g", 0.1936, 0.3219, 0], ["F", "8h", 0.2237, 0.8377, 0.1657]], "relaxed_in": "r²SCAN+U (U = 1.7 eV on Mn)", "starting_structure": "a calculated one from the Alexandria database"}, "values": {"is_altermagnet": false, "largest_spin_moment_within_a_sphere_μB": 4.24, "best_other_order_less_best_altermagnet_meV_per_magnetic_atom": null}, "ground_state": {"method": "r²SCAN+U", "program": "dft", "energy_above_hull_meV_per_atom": 32, "magnetic_order": "antiferromagnetic"}, "notes_on_the_results": {"notes": ["In the calculated order, spins are opposed in all of the Mn–Mn pairs at 3.37 Å and in all at 3.83 Å. The real crystal's pattern can be another.", "It isn't an altermagnet, since an inversion takes one spin's atoms to the other's, which makes the two spins' bands the same at every k-point. Of the orders that were searched, the best altermagnet lies within 0.5 meV per Mn of it, which is too close to rank. That compares the best order of each sort on the structure and k-points of the search's rougher runs, and so leaves out what each gains by relaxing.", "The remaining notes are on the crystal's structure and ground state.", "Another structure of this formula, one from Alexandria in space group P4_2/mnm, lies 29 meV per atom below the crystal."]}}